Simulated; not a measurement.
{"formula": "Ba4P2O", "space_group": "I4/mmm", "property": "band gap under pressure", "method": {"name": "r²SCAN+rVV10, from cells of slightly less and more volume with the shape and atoms relaxed, at 0 K", "program": "dft", "known_error": "In our tests of r²SCAN on nine mostly stiff crystals without moments, the gap's dE/d ln V was on average 1.0 eV from the measured one and its dE/dP 7 meV per GPa, though a soft crystal's error per GPa can be many times that."}, "caution": "The crystal's structure or ground state is in some doubt; see the notes after the results.", "values": {"gap_slope_with_pressure_meV_per_GPa": -34.7, "gap_slope_with_log_volume_eV": 1.62, "least_direct_gap_slope_with_log_volume_eV": 1.62, "hydrostatic_bulk_modulus_GPa": 46.5}, "structure": {"cell": {"a": 5.099, "c": 16.866}, "sites": [["Ba", "4c", 0, 0.5, 0], ["Ba", "4e", 0, 0, 0.1768], ["P", "4e", 0, 0, 0.3647], ["O", "2a", 0, 0, 0]], "relaxed_in": "r²SCAN+rVV10", "starting_structure": "a calculated one from the Alexandria database"}, "ground_state": {"method": "r²SCAN+rVV10", "program": "dft", "energy_above_hull_meV_per_atom": 12, "band_gap_eV": 0.92, "magnetic_order": "none"}, "notes_on_the_results": {"notes": ["With 2% less and more volume (steps of 0.02 in ln V), and the shape and atoms relaxed, the pressure changes by +0.97 and −0.89 GPa, which is a bulk modulus of 46.5 GPa. Each 1% of volume changes a by 0.32% and c by 0.35%.", "The r²SCAN+rVV10 gap changes by −34 meV when squeezed and by +31 meV when stretched, so dE/d ln V is 1.62 eV and dE/dP is −34.7 meV per GPa.", "The gap stays direct, so the least direct gap has nearly the same slope.", "The remaining notes are on the crystal's structure and ground state.", "The crystal lies 12 meV per atom above another structure of this formula, one from the Materials Project in space group Cmce.", "At its size, the gap in r²SCAN+rVV10 is typically 20 to 40% too narrow, by our tests, and can be under half the real one."]}, "run_times": {"this_property": ["r²SCAN+rVV10 relaxation in a fixed cell, 5 runs (7 atoms, 200 k-points): from 5 s (2 steps) to 9 s (4 steps) on 16 vCPUs (AMD EPYC), summing to 35 s.", "r²SCAN+rVV10 single point with band energies, 3 runs (7 atoms, 100 k-points, bands at 29 k-points): 9 to 10 s each on 4 vCPUs (AMD EPYC), summing to 28 s.", "Together these used 11 vCPU-minutes."]}}